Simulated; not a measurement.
{"material": "amorphous W₇₅Hf₁₁Ni₈Si₆", "nominal_atomic_percent": {"Hf": 11.0, "Ni": 8.0, "Si": 6.0, "W": 75.0}, "how_its_cells_were_made": "The learned potential PET-MAD-S 1.6 cooled 6 melts of about 100 atoms (starting temperature 3600 to 3800 K) at 39 to 42 K/ps, with its pressure corrected to DFT's, to 45% of their starting temperature, and then to 300 K in a few ps. VASP, in r²SCAN at one k-point, without spin, then relaxed each glass's atoms and volume at 0 K. So fast a quench leaves more disorder than a real glass has, and the composition may really crystallise or unmix.", "cell": "Number 6 of 6. One cell's values scatter about the glass's.", "atoms_in_the_cell": {"Hf": 11, "Ni": 8, "Si": 6, "W": 75}, "structure": {"method": "A learned potential's quench, relaxed in r²SCAN by VASP.", "cubic_cell_side_angstrom": 11.765, "positions_angstrom": {"Hf": [[7.15, 3.46, 9.03], [1.38, 8.17, 3.35], [8.41, 11.31, 1.65], [1.83, 10.38, 10.16], [10.67, 4.03, 1.38], [6.67, 11.0, 6.29], [6.28, 8.59, 8.49], [1.98, 5.73, 8.8], [7.75, 9.31, 11.09], [11.36, 1.49, 6.76], [6.09, 9.18, 2.01]], "Ni": [[8.04, 8.4, 6.39], [1.61, 3.8, 10.96], [6.34, 11.52, 0.35], [8.74, 8.0, 9.02], [8.67, 5.76, 8.31], [3.13, 4.95, 6.8], [4.51, 11.15, 2.17], [11.23, 2.29, 11.27]], "Si": [[6.38, 11.63, 3.48], [3.78, 9.33, 3.32], [11.38, 0.59, 4.27], [0.61, 0.34, 0.36], [0.05, 5.38, 11.0], [10.12, 9.39, 0.53]], "W": [[5.0, 5.51, 4.85], [0.78, 7.12, 6.09], [7.32, 6.25, 10.24], [3.38, 3.07, 5.12], [0.96, 3.01, 3.83], [6.02, 1.92, 11.06], [4.01, 3.47, 9.34], [6.41, 4.55, 2.82], [4.86, 10.19, 10.78], [11.32, 10.93, 8.29], [4.24, 11.51, 4.91], [6.46, 0.0, 9.15], [3.82, 7.31, 6.97], [3.75, 4.19, 2.47], [10.4, 8.45, 7.2], [11.2, 7.18, 1.72], [3.43, 1.64, 2.83], [2.76, 9.36, 5.6], [9.65, 3.75, 7.39], [2.0, 0.8, 5.28], [9.59, 6.73, 11.5], [1.49, 5.43, 1.72], [10.19, 3.27, 4.55], [1.4, 2.46, 1.36], [7.25, 6.98, 4.17], [3.84, 0.78, 9.6], [0.79, 9.67, 0.95], [2.04, 11.48, 7.56], [7.88, 4.21, 0.46], [10.64, 1.2, 2.0], [1.76, 11.26, 2.92], [5.91, 1.98, 1.84], [8.69, 1.84, 11.65], [3.68, 2.65, 0.09], [10.32, 11.48, 10.95], [9.66, 4.18, 10.29], [9.62, 10.71, 5.94], [8.4, 2.66, 2.65], [7.94, 9.72, 4.16], [5.99, 2.09, 4.67], [4.15, 10.14, 7.9], [0.35, 10.17, 5.57], [8.79, 8.28, 2.19], [1.06, 1.24, 9.68], [4.46, 6.74, 2.43], [7.67, 4.07, 5.27], [7.09, 6.66, 1.21], [2.28, 2.57, 7.59], [5.38, 4.72, 0.06], [2.42, 5.62, 4.42], [5.4, 8.47, 5.29], [0.06, 3.53, 8.97], [5.3, 7.55, 11.37], [1.34, 8.62, 8.1], [10.25, 8.03, 4.52], [1.08, 7.62, 10.96], [8.77, 10.66, 8.52], [3.19, 8.8, 0.78], [9.62, 5.94, 5.89], [9.02, 5.53, 3.02], [10.69, 10.18, 3.05], [3.07, 0.16, 0.34], [0.43, 4.39, 6.34], [8.68, 0.81, 4.45], [4.74, 1.22, 7.14], [10.82, 8.99, 9.9], [11.61, 5.6, 3.91], [5.35, 3.77, 6.92], [3.46, 8.1, 9.64], [7.94, 1.63, 6.9], [6.74, 6.13, 6.94], [3.13, 5.89, 11.5], [11.05, 6.27, 8.57], [9.74, 1.53, 9.15], [4.99, 5.87, 9.04]]}}, "density": {"method": "The volume that VASP's r²SCAN gave after the learned potential's quench.", "known_error": "Against 31 measured amorphous metals it was 3% high on average, and its root-mean-square error in a change was 9%.", "g_per_cm3": 16.7}, "resistivity": {"method": "Calculated by the Kubo–Greenwood formula, in r²SCAN without spin, by our plane-wave PAW DFT code, at 500 eV on a shifted 3×3×3 mesh. The formula's delta function is broadened to a half-width of 0.1 eV at 1/e of its height. The conductivity is averaged over the axes. The structure is VASP's relaxed one, with no thermal motion, so the temperature enters only by the Fermi function. Spin–orbit coupling, localisation beyond the cell, and a real sample's impurities, voids and surfaces are left out.", "known_error": "It narrowly missed our bar on 93 measured amorphous metals with under 40% of Mn, Fe and Co. It was about 10% low on average, and the root-mean-square error of the logarithm was 26% (32% among films), against 53% for one constant. By a split made afterwards, the 71 that are based on transition metals give 21% against 28%, with 83% of clearly different pairs in the right order, where our bar is 85%. All ten that measure over 300 µΩ cm came out at 0.4 to 0.7 of that. Only one of the 93 held nitrogen, and none was a boride or phosphide of an early transition metal.", "at_300_k_microohm_cm": 149.0, "at_other_broadenings_microohm_cm": {"0.05 eV": 149.0, "0.2 eV": 147.0, "0.4 eV": 144.0}, "notes_on_the_results": {"cautions": ["Among the checked alloys that were calculated at 100 to 200 µΩ cm, one constant did as well as this method (22%), so a small difference from another such alloy may not be real."]}}, "density_of_states": {"method": "Our sums over the same levels, in r²SCAN without spin, by our plane-wave PAW DFT code, each broadened by exp(−x²/s²) with s = 0.15 eV, and counting both spins.", "known_error": "It wasn't checked against measurements. A measured Sommerfeld coefficient is larger than the bare one, by the electrons' coupling to vibrations and spins.", "at_the_fermi_level_per_ev_and_atom": 0.7}, "run_times": ["r²SCAN ground state and Kubo–Greenwood sums in our DFT code (100 atoms): 403 s on 16 vCPUs (AMD EPYC)."]}